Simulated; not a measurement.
{"formula": "Cr3Mn", "space_group": "P4/mmm", "property": "orbital make-up of the electronic states", "method": {"name": "r²SCAN, with Löwdin's projections of the states", "program": "our DFT code", "known_error": "In our tests on 61 crystals, our DFT code and VASP agreed within 0.05 eV on a centre and 1 point on a share nine times in ten, but another choice of orbitals often changes a share by 10 to 60% of itself, and typically moves a centre by 0.1 eV, or by 0.3 for an early metal's d and 0.7 for a metal's p."}, "notes": ["Our DFT code projects the states on free atoms' orbitals, made orthogonal by Löwdin's method, and our own script averages over energy, so counts and shares are approximate.", "A shell's centre is the mean energy of the middle 80% of its filled states, over all its element's atoms, and its marks are the means around their 10% and 90% points. Its count includes its share of the bonds, so a formally empty shell has one too.", "Energies are from the Fermi level, and states are counted down to −12 eV, or −17 for Cr 3d. A shell may have gaps between its marks, so its centre is a mean and needn't be a level. Weight in a distant band can pull a mark far out, and the centre too.", "Densities of states are of both spins, and are converged to about 5%, except beside narrow peaks and in dips. Those at the Fermi level are averaged over about 0.1 eV, so beside a steep edge they take in its tail.", "The rest of the states lies in shells that aren't named, such as most elements' outer s, or in no orbital, as between the atoms. Most metals' empty p shells aren't projected on, so their neighbours' counts and shares take in part of that weight.", "The remaining notes are on the crystal's structure and ground state.", "r²SCAN puts the magnetic metals Cr, Fe and Co too low in energy beside many of their compounds, so one that has been made can seem unstable, most of all where that element is among its competing phases.", "r²SCAN can give a metal moments that are too large, or that the real one lacks, and can choose the wrong order.", "r²SCAN's large moments on Cr made several metals' volumes over 5% too large in our tests."], "structure": {"cell": {"a": 4.253, "c": 2.985}, "sites": [["Cr", "1a", 0, 0, 0], ["Cr", "2e", 0, 0.5, 0.5], ["Mn", "1c", 0.5, 0.5, 0]], "relaxed_in": "r²SCAN", "starting_structure": "a calculated one from the Alexandria database"}, "values": {"filled_shells": {"Cr 3d": {"electrons_per_atom": 5.1, "centre_eV": -2.76, "lower_mark_eV": -4.3, "upper_mark_eV": -1.6}, "Mn 3d": {"electrons_per_atom": 5.6, "centre_eV": -3.59, "lower_mark_eV": -4.7, "upper_mark_eV": -1.9}}, "states_at_the_fermi_level_per_eV_per_atom": 0.47, "mean_states_per_eV_per_atom_in_ranges_from_the_fermi_level": {"−1.5 to 0 eV": 0.34, "−0.3 to 0 eV": 0.33, "0 to 0.3 eV": 0.67, "0 to 1.5 eV": 1.56}, "shares_at_the_fermi_level_percent": {"Cr 3d": 73, "Mn 3d": 13, "the rest": 14}, "states_at_the_fermi_level_per_eV_per_atom_of_its_element": {"Cr 3d": 0.46, "Mn 3d": 0.25}}, "ground_state": {"method": "r²SCAN", "program": "our DFT code", "energy_above_hull_meV_per_atom": 29, "magnetic_order": "ferrimagnetic"}, "notes_on_the_results": {"notes": ["Within 1.5 eV of the Fermi level the density of states, per eV and atom and averaged over about 0.1 eV, is highest (2.43) at +1.25 eV. Within 1.5 eV of the Fermi level it is lowest (0.21) at −0.80 eV."]}, "run_times": {"this_property": ["Our DFT code, r²SCAN single point with density of states (4 atoms, 768 k-points, 5,632-point k-mesh for the density of states, spin-polarised): 1.8 min on 4 vCPUs (Intel Xeon)."]}}